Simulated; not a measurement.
{"formula": "CdS", "space_group": "P6_3mc", "property": "point defect", "of": {"defect": "S on Cd's site", "site": ["Cd", "2b", "1/3", "2/3", 0.1665]}, "method": {"name": "DD-RSH-CAM supercell at one k-point, with the atoms held where r²SCAN+rVV10 left them after a search in PBEsol, and corrected for its size", "program": "VASP 6.6.1, with our DFT code for the band gap and the permittivities, and pydefect 0.10.1 for the correction"}, "notes": ["Charges from +4 to −2 were calculated, in a supercell of 84 atoms whose images lie 11.0 Å apart. There, at one mean-value k-point, away from Γ, VASP relaxed 29 defect structures with PBEsol, and then, with r²SCAN+rVV10, the best at each charge that the defect held. A relaxation stops, often at its first step in the second functional, once it is predicted to gain under 4 meV more in the first or 8 meV in the second, and that gain is counted. One that runs out of steps may have up to 50 meV left. The size correction (after Kumagai and Oba) uses a static permittivity of 8.8 to 8.9 by axis. Of three sites it is on the one that is lowest at a charge of +4, by 0.09 and 0.16 eV in PBEsol. Its other charges were started only there, and on another site its levels may differ.", "Only the nearest neighbours are listed, so longer bonds may be left out.", "The remaining notes are on the crystal's structure and ground state.", "A crystal with this formula and space group has been made, but this one began from another, predicted structure, and needn't have the same arrangement of atoms.", "The gap in r²SCAN+rVV10 is typically 20 to 30% too narrow, by our tests."], "caution": "Some of these results are doubtful; see the notes after them.", "structure": {"cell": {"a": 4.139, "c": 20.245}, "sites": [["Cd", "2a", 0, 0, 0], ["Cd", "2b", "1/3", "2/3", 0.1665], ["Cd", "2b", "1/3", "2/3", 0.8332], ["S", "2a", 0, 0, 0.1252], ["S", "2b", "1/3", "2/3", 0.2917], ["S", "2b", "1/3", "2/3", 0.9584]], "relaxed_in": "r²SCAN+rVV10", "starting_structure": "a calculated one from the Alexandria database"}, "values": {"host_band_gap_eV": 2.75, "stable_charges": [2, 1, 0, -1, -2], "transition_levels": [{"charges": "+2/+1", "above_valence_band_eV": 0.72, "below_conduction_band_eV": 2.03}, {"charges": "+1/0", "above_valence_band_eV": 1.31, "below_conduction_band_eV": 1.44}, {"charges": "0/-1", "above_valence_band_eV": 2.28, "below_conduction_band_eV": 0.47}, {"charges": "-1/-2", "above_valence_band_eV": 2.47, "below_conduction_band_eV": 0.28}]}, "ground_state": {"method": "r²SCAN+rVV10", "program": "our DFT code", "energy_above_hull_meV_per_atom": 0, "magnetic_order": "none"}, "notes_on_the_results": {"notes": ["VASP then ran DD-RSH-CAM on five of the defect's structures and on the perfect cell, with the atoms held. Those are the states that were stable in r²SCAN or might become so, and the hybrid hasn't tested any other charge. The valence-band top is the perfect cell's highest level, moved by r²SCAN's step from its k-point to the true top, and the gap of 2.8 eV is DD-RSH-CAM's by our DFT code. DD-RSH-CAM's share of exact exchange falls from 100% at short range to 18% at long range, which is the inverse of the crystal's electronic permittivity, and is half way between at 0.4 Å.", "As the Fermi level rises through the gap, the defect's charge goes from +2 to +1, then 0, then −1, then −2. (+2/+1) lies 0.72 eV above the valence-band top and 2.03 eV below the conduction-band bottom. (+1/0) lies 1.31 eV above the valence-band top and 1.44 eV below the conduction-band bottom. (0/−1) lies 2.28 eV above the valence-band top and 0.47 eV below the conduction-band bottom. (−1/−2) lies 2.47 eV above the valence-band top and 0.28 eV below the conduction-band bottom.", "Counting from the valence-band top, the study from r²SCAN+rVV10's energies, in HSE06's gap of 2.2 eV, has (+2/+1) at 0.20 eV; (+1/0) at 0.78 eV; (0/−1) at 1.74 eV; (−1/−2) at 1.85 eV. That puts (+2/+1) 1.97 eV, (+1/0) 1.39 eV, (0/−1) 0.43 eV and (−1/−2) 0.32 eV below HSE06's conduction-band bottom.", "At a charge of +2, it has 3 S at 2.11 to 2.19 Å, where Cd had 4 S at 2.53 Å (of which 1 S is now 2.90 Å away). At a charge of +1, with one unpaired electron and 83% of the atoms' spin on three S, it has 2 S at 2.10 Å, where Cd had 4 S at 2.53 Å (of which 2 S are now 2.89 to 2.93 Å away), and lies 0.5 Å off the site. At a charge of 0, it has 3 S at 2.21 to 2.59 Å, where Cd had 4 S at 2.53 Å (of which 1 S is now 3.32 Å away), and lies 0.9 Å off the site. At a charge of −1, with one unpaired electron and 64% of the atoms' spin on one S, it has 1 S at 2.10 Å, where Cd had 4 S at 2.53 Å (of which 3 S are now 2.81 to 3.37 Å away), and lies 1.2 Å off the site. At a charge of −2, it has 1 S at 2.16 Å and 1 Cd at 2.57 Å, where Cd had 4 S at 2.53 Å (of which 3 S are now 3.02 to 3.64 Å away), and lies 1.9 Å off the site, and one S atom has moved 1.2 Å away from the defect's site.", "At a charge of +2, DD-RSH-CAM leaves a force of 0.9 eV/Å, net of any in the perfect cell, on an atom, so that state might gain up to some tenths of an eV by relaxing.", "That near the conduction-band bottom, and at so high a charge, (−1/−2) may not lie in the gap at all, given the error of the correction for the cell's size.", "The charge −1 is stable by only 0.10 eV, which is within this method's error, so it may not be stable at all."], "on_the_method": {"known_error": "This sort of defect wasn't checked systematically, but donors' levels deeper than 0.1 eV were 0.4 eV from measured ones on average, and anion vacancies' 0.2 eV."}}, "run_times": {"this_property": ["Our DFT code, r²SCAN DFPT permittivity and Born charges with their ground state (12 atoms, 98 k-points, 200-point k-mesh for the density and further k-points of its own for the field's response): 51 s on 16 vCPUs (AMD EPYC).", "Our DFT code, RPA@r²SCAN dielectric matrix at one q-point with its ground state (12 atoms, 4 k-points, 1,253 empty bands, 150 eV screening cutoff): 26 s on 16 vCPUs (AMD EPYC).", "Our DFT code, DD-RSH-CAM single point (12 atoms, 72 k-points): 78 s on 16 vCPUs (AMD EPYC).", "Our DFT code, r²SCAN single point, 2 runs (12 atoms): 14 s (72 k-points) and 17 s (162 k-points) on 4 vCPUs (Intel Xeon).", "Our DFT code, r²SCAN single point with band energies, 2 runs (12 atoms, 72 k-points): 14 s (bands at 3 k-points) and 25 s (bands at 32 k-points) on 4 vCPUs (Intel Xeon).", "Our DFT code, HSE06 single point (12 atoms, 72 k-points): 48 s on 16 vCPUs (AMD EPYC).", "Our DFT code, r²SCAN single point with band energies (12 atoms, 98 k-points, bands at 4 k-points): 17 s on 4 vCPUs (AMD EPYC).", "Our DFT code, r²SCAN DFPT Γ-point phonons, permittivity and Born charges with their ground state (12 atoms, 98 k-points, 200-point k-mesh for the density and further k-points of its own for the field's response): 59 s on 16 vCPUs (AMD EPYC).", "pydefect, finite-size charge corrections, 31 runs: 2 to 3 s each on 4 vCPUs, summing to 74 s.", "Its runs, timed or not, include those on the perfect crystal, and the semilocal search for the defect's structures."]}}